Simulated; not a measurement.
{"formula": "Ca2CuZn6", "space_group": "P-3m1", "property": "electric field gradients and quadrupole couplings", "method": {"name": "r²SCAN", "program": "dft", "known_error": "In our tests on 74 crystals, 83 quadrupole couplings of various elements lay typically 10% from the measured ones, and within 25% four times in five, though small ones can be far off."}, "notes": ["The gradients are for atoms at rest. Vzz is the tensor's principal value of largest size. A coupling is the size of eQVzz/h, for the isotope's tabulated quadrupole moment Q (Stone, IAEA, INDC(NDS)-0833, 2021)."], "caution": "Some of these results are doubtful; see the notes after them.", "values": {"sites": {"Ca": {"Vzz_1e21_V_per_m2": 0.41, "asymmetry": 0.0, "isotope": "43Ca", "quadrupole_coupling_size_MHz": 0.408, "highest_NQR_line_MHz": 0.087}, "Cu": {"Vzz_1e21_V_per_m2": 0.19, "asymmetry": 0.0, "Vzz_axis": "along c", "isotope": "63Cu", "quadrupole_coupling_size_MHz": 1.01, "highest_NQR_line_MHz": 0.503}, "Zn": {"Vzz_1e21_V_per_m2": -1.56, "asymmetry": 0.72, "isotope": "67Zn", "quadrupole_coupling_size_MHz": 4.6, "highest_NQR_line_MHz": 1.28}}}, "structure": {"cell": {"a": 5.614, "c": 5.891}, "sites": [["Ca", "2d", "1/3", "2/3", 0.1395], ["Cu", "1a", 0, 0, 0], ["Zn", "6i", 0.1724, 0.8276, 0.6664]], "relaxed_in": "r²SCAN", "starting_structure": "a calculated one from the Alexandria database"}, "ground_state": {"method": "r²SCAN", "program": "dft", "energy_above_hull_meV_per_atom": 66, "magnetic_order": "none"}, "notes_on_the_results": {"notes": ["At Cu, a coarser mesh of k-points changes the gradient by 11%.", "By Löwdin's projections, Cu's d orbitals hold 9.79 electrons, and dxy + dx²−y² − (dxz + dyz)/2 − dz² is 0.00, with z along the axis of Vzz. These counts move charge from anions to cations, so they compare only between sites with like neighbours, and to about 0.03 electron. A positive imbalance makes Vzz more positive, but uneven p orbitals, which aren't counted, often outweigh it.", "At Ca and Zn, a coarser mesh of k-points may change the gradient by up to a quarter, or by 0.04 × 10²¹ V/m² where it is small."]}, "run_times": {"this_property": ["r²SCAN single point with electric field gradients, 2 runs (9 atoms): 7 s (1,617 k-points) and 19 s (3,150 k-points) on 16 vCPUs (AMD EPYC).", "r²SCAN single point (9 atoms, 675 k-points): 28 s on 4 vCPUs (Intel Xeon).", "Together these used 8.8 vCPU-minutes."]}}